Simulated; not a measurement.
{"formula": "Na2CeBr6", "space_group": "R-3", "property": "band gap", "method": {"name": "HSE06, without phonons or spin–orbit coupling, but for the values that name the coupling", "program": "dft", "known_error": "In our three tests on gaps that end in an empty f level, HSE06 without spin–orbit coupling lay 0 to 1.1 eV above the measured optical gap."}, "notes": ["The change that spin–orbit coupling makes to the gap is from HSE06 made self-consistent with it.", "Coordinates of k are in the reciprocal axes of the conventional cell.", "The remaining notes are on the crystal's structure and ground state.", "r²SCAN leaves the 4f electron of trivalent Ce at the Fermi level, which can make an insulator a metal. A partly filled 4f shell has several states in r²SCAN, and a calculation can end in one that is up to 0.1 eV per atom above the lowest."], "caution": "The crystal's structure or ground state is in some doubt; see the notes after the results.", "values": {"band_gap_eV": 2.67, "gap_type": "indirect", "valence_top_at": "Γ", "conduction_bottom_at": "zone-boundary point k = (0, 0, 1.5)", "least_direct_gap_eV": 2.72, "least_direct_gap_at": "Γ", "band_gap_with_spin_orbit_eV": 2.46, "least_direct_gap_with_spin_orbit_eV": 2.55}, "structure": {"cell": {"a": 7.258, "c": 18.736}, "sites": [["Na", "6c", 0, 0, 0.33], ["Ce", "3a", 0, 0, 0], ["Br", "18f", -0.007, 0.3132, 0.9155]], "relaxed_in": "r²SCAN+rVV10", "starting_structure": "a calculated one, made by putting other elements into a structure from the Materials Project or the Crystallography Open Database and relaxing it with the learned potential PET-OMat"}, "ground_state": {"method": "r²SCAN+rVV10", "program": "dft", "energy_above_hull_meV_per_atom": 1, "band_gap_eV": 1.51, "magnetic_order": "none"}, "notes_on_the_results": {"notes": ["The remaining notes are on the crystal's structure and ground state.", "Its Ce comes out tetravalent, with no moment, which is doubtful in a compound without N, O, F or Cl: in our tests Ce was trivalent in all 30 such compounds that had a gap and a measured structure, though most of their formulas ask for that. So the real crystal, if it exists, may have moments on Ce, and then a narrower gap or none, whatever the method's usual error."]}, "run_times": {"this_property": ["HSE06 single point with band energies, 2 runs (9 atoms): 54 s (3×3×3 k-mesh, bands at 3 k-points) and 64 s (50 k-points, bands at 2 k-points) on 16 vCPUs (Intel Xeon).", "r²SCAN+SOC single point with band energies (9 atoms, 3×3×3 k-mesh, with a search for the band edges over many further k-points): 7 s on 16 vCPUs (Intel Xeon).", "HSE06+SOC single point with band energies (9 atoms, 3×3×3 k-mesh, bands at 1 k-point): 2.5 min on 16 vCPUs (Intel Xeon).", "r²SCAN single point, 2 runs (9 atoms): 11 s (50 k-points) and 18 s (5×5×5 k-mesh) on 4 vCPUs (Intel Xeon).", "r²SCAN single point with band energies, 2 runs (9 atoms, 50 k-points): 9 s (bands at 40 k-points) and 11 s (bands at 11 k-points) on 4 vCPUs.", "Together these used 76 vCPU-minutes."]}}